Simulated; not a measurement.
{"formula": "KSrB12", "space_group": "Fm-3m", "property": "Bader charges", "method": {"name": "r²SCAN, with Bader's analysis of the density", "program": "our DFT code", "known_error": "In our tests on over 100 crystals, our DFT code's and VASP's mean charges of an element differed by 0.01 e in the median, and by about 0.3 e at most, in perchlorates, where our DFT code's match a calculation with all the electrons."}, "notes": ["A Bader charge is not an oxidation state: in a salt it's usually smaller, and in an alloy it also counts how the atoms share the space.", "Our own script averages the atoms' charges, and gives any maximum of the density on a bond between two like atoms of a non-metal or metalloid to those atoms.", "Electrons between the atoms, as in an electride, count as an atom's unless the density has a maximum there."], "values": {"mean_charges_e": {"K": 0.79, "Sr": 1.55, "B": -0.19}, "mean_basin_volumes_Å3": {"K": 16.0, "Sr": 16.8, "B": 9.6}}, "structure": {"cell": {"a": 8.393}, "sites": [["K", "4a", 0, 0, 0], ["Sr", "4b", 0.5, 0.5, 0.5], ["B", "48g", 0.1004, 0.25, 0.25]], "relaxed_in": "r²SCAN", "starting_structure": "a calculated one from the Alexandria database"}, "ground_state": {"method": "r²SCAN", "program": "our DFT code", "energy_above_hull_meV_per_atom": 0, "magnetic_order": "none"}, "notes_on_the_results": {"notes": ["The remaining notes are on the crystal's structure and ground state.", "The ground state's Fermi level lies about 0.9 eV below a gap of about 0.4 eV, with 1 hole between them for every 14 atoms."]}, "run_times": {"this_property": ["Our DFT code, r²SCAN single point with Bader charges (14 atoms, 9×9×9 k-mesh): 8 s on 4 vCPUs (AMD EPYC)."]}}